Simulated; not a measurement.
{"formula": "Hf2VS4", "space_group": "C2/m", "property": "magnetic ground state among collinear orders", "method": {"name": "r²SCAN", "program": "dft", "known_error": "On metals of V to Ni other than oxides and halides in our tests, it told rightly whether a magnet has a net moment or is an antiferromagnet in 82 of 96, made strong magnets' net moments 14% too large on average, and gave moments to 13 of 22 that have no magnetic order. Its competing phases and elements may have used any of our builds. Put on one zero, their energies agreed within 0.13 meV per atom in nine of ten, but about one magnetic run in fifty ended in another state."}, "notes": ["The moments are spins alone, and a site's is that within a sphere whose radius is about 0.4 of its atom's shortest bond.", "The values with spin–orbit coupling rest on a further run, with no atom moved and the spins started along c. All the others leave it out.", "Plain r²SCAN's moments in the antiferromagnetic metals that we tested were about right where the measured ones are large, but 1 to 2 μB too high where those are about 2 μB or less. Plain r²SCAN also gives moments, small or large, to many metals that have no magnetic order.", "Without a U, r²SCAN can turn an insulating sulfide or selenide with moments into a metal, as r²SCAN did GaV₄S₈ in our tests, though most such metals had no gap in HSE06 either."], "caution": "Some of these results are doubtful; see the notes after them.", "structure": {"cell": {"a": 13.562, "b": 3.501, "c": 6.182, "beta": 117.24}, "sites": [["Hf", "4i", 0.2569, 0, 0.2451], ["V", "2a", 0, 0, 0], ["S", "4i", 0.1181, 0, 0.7935], ["S", "4i", 0.3759, 0, 0.7138]], "relaxed_in": "r²SCAN", "starting_structure": "a calculated one from the Alexandria database"}, "values": {"magnetic_order": "antiferromagnetic", "kind_of_order_is_decided_in_this_method": true, "net_moment_μB_per_formula_unit": 0.0, "site_moments_μB": {"Hf": [0.03, -0.03], "V": [2.06, -2.06]}, "with_spin_orbit": {"sizes_of_spin_moments_μB": {"V": 2.05}}, "without_it_on_the_same_k_points": {"sizes_of_spin_moments_μB": {"V": 2.05}}, "list_of_orders": [{"order": "the ground state's order (spins opposed in all of the V–V pairs at 3.54 Å and half at 6.17 Å)", "energy_meV_per_magnetic_atom": -47}, {"order": "spins opposed in all of the V–V pairs at 3.54 Å and all at 6.17 Å", "energy_meV_per_magnetic_atom": -45}, {"order": "spins opposed in all of the V–V pairs at 3.54 Å and none at 6.17 Å", "energy_meV_per_magnetic_atom": -45}, {"order": "spins opposed in half of the V–V pairs at 3.54 Å and all at 6.17 Å", "energy_meV_per_magnetic_atom": -36}, {"order": "parallel spins", "energy_meV_per_magnetic_atom": 0}]}, "ground_state": {"method": "r²SCAN", "program": "dft", "energy_above_hull_meV_per_atom": 23}, "notes_on_the_results": {"notes": ["By their coarse meshes of k-points, the list's energies can be several meV off.", "Spins are opposed in all of the V–V pairs at 3.50 Å.", "This is the lowest state found from ten collinear starts. The list's distances and energies, per V, are from rougher runs with fewer k-points, on the structure relaxed from parallel spins. With the two compared states relaxed and with the full k-points, this state lies 55 meV per V below parallel spins. The list leaves out further states, from −35 up."]}}